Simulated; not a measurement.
{"formula": "SrAcB12", "space_group": "Fm-3m", "property": "optical response and colour of a metal", "method": {"name": "r²SCAN", "program": "dft", "known_error": "In our tests on 21 metals, its reflectance near 633 nm missed the measured one by 4 percentage points in the median, but by 19 to 28 in copper, TiN and AuAl₂, and in an earlier test by 38 in VN."}, "notes": ["The spectrum is that of independent particles, without local fields or spin–orbit coupling. The free electrons' damping isn't calculated, but taken as 0.1 eV. The transitions between bands are smeared by 0.1 eV, and their lifetimes, which would smooth peaks and dips, are left out.", "A reflectance is a flat surface's at normal incidence, and the colour is that of its mirror reflection in daylight. They and ε are means over polarisations. The film is free-standing and has that mean ε, and the sunlight is AM1.5G. The sphere is far smaller than the wavelength, and a value for a range is a mean over photon energy. The dip is the lowest clear local minimum from 390 to 750 nm, and its place is only rough.", "The lowest plasmon is taken as the first energy at which ε₁ rises through zero with an ε₂ under 2, or under 5 if that zero is sharp. The strongest peak of energy loss can lie far higher."], "values": {"unscreened_plasma_energy_of_free_electrons_eV": 4.25, "lowest_plasmon_eV": 1.58, "interband_onset_eV": null, "width_of_clear_window_above_plasmon_eV": 0.72, "reflectance_percent": {"450 nm": 27, "550 nm": 19, "633 nm": 11, "650 nm": 10}, "permittivity_at_633_nm": {"ε1": 3.9, "ε2": 0.68}, "dip_in_reflectance": {"wavelength_nm": 730, "reflectance_percent": 3}, "interband_ε2": {"0.5 eV": 28, "0.75 eV": 4.9, "1 eV": 1.8, "1.25 eV": 0.85, "1.5 eV": 0.5, "2 eV": 0.45, "3 eV": 4.4, "5 eV": 7.6}, "colour_CIELAB": {"L*": 50, "a*": -8, "b*": -14, "C*": 16}, "sunlight_absorbed_by_an_opaque_piece_percent": 57, "daylight_through_a_10_nm_film_percent": 82, "absorption_of_a_small_sphere_in_water_um2_per_um3": {"400 to 700 nm": 5.0, "700 to 1350 nm": 25}, "mean_interband_ε2_from_800_to_2500_nm": 4.3}, "structure": {"cell": {"a": 8.388}, "sites": [["Sr", "4a", 0, 0, 0], ["Ac", "4b", 0.5, 0.5, 0.5], ["B", "48g", 0.101, 0.25, 0.25]], "relaxed_in": "r²SCAN", "starting_structure": "a calculated one from the Alexandria database"}, "ground_state": {"method": "r²SCAN", "program": "dft", "energy_above_hull_meV_per_atom": 0, "magnetic_order": "none"}, "notes_on_the_results": {"notes": ["With the transitions between bands, the lowest plasmon lies at 1.58 eV, where the mean ε₁ rises through zero and ε₂, with the free electrons' part, is 0.89.", "Up to 8 eV, the mean ε₂ of the transitions between bands has local peaks of 41 at 0.4 eV and 8.9 at 4.2 eV. It is already over 1 at 0.3 eV, the lowest energy that is looked at, so no onset is given. But it falls under 1 higher up. Counting only energies below 5 eV, it stays there longest from 1.19 eV, and that stretch ends at 2.30 eV. It stays under 1 from the plasmon up to 2.30 eV, which is a clear window of 0.72 eV.", "Between 0.5 and 5 eV, a small sphere of it in water absorbs with its most prominent peak at 1.37 eV, where its cross-section for each volume is 107 μm² per μm³ and ε is −3.3 + 1.3i. The sphere's plasmon needs ε₁ near −3.5 and a small ε₂."]}, "run_times": {"this_property": ["r²SCAN single point with independent-particle optics (14 atoms, 432 k-points, 67 empty bands, k·p interpolation between the k-points): 80 s on 4 vCPUs (AMD EPYC)."]}}